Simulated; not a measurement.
{"film": "ZrAl3", "face": "D0₂₃-ZrAl₃(110)", "precursor": "ZrCl4", "co_reactants": ["AlH3(N(CH3)3)"], "about": "A calculated cycle of thermal atomic layer deposition (ALD), in growth on one face of the film itself, so it says nothing of nucleation on another material. Its values are calculated, and use a measurement only where they say so. The precursor and the process may never have been tried, and volatility wasn't calculated. * marks an adsorbed species, (g) a gas and (s) a solid. Formulas show which atoms are joined, and no multiple bonds.", "caveat": "In rev-vdW-DF2's tests of this slab with Cl, CO and an adatom, a finer k-mesh than the energies' moved an energy of adsorption by up to 0.03 eV (1.9%), a wider cell (where the site was the same) by 0.01 eV (0.7%), and more held layers by 0.05 eV (3.6%), where the percentages are of those energies' mean size. The film is taken to be this form of the crystal, though it may grow in another, or be amorphous.", "series": ["Thermal ALD on D0₂₃-ZrAl₃(110) with AlH3(N(CH3)3), in which the metal's precursor changes", "Thermal ALD on D0₂₃-ZrAl₃(110) from ZrCl4, in which the co-reactant changes", "Thermal ALD from ZrCl4 and AlH3(N(CH3)3), in which the film or its face changes"], "conditions": "ZrCl4 at 10 Pa for 2 s, then AlH3(N(CH3)3) at 100 Pa for 10 s, each followed by 5 s in vacuum.", "method": {"slab": "The slab was cut from the crystal at rev-vdW-DF2's lattice (a = 4.007, c = 17.296 Å), and is 8.6 Å thick, with its lowest 57% of atoms held and Al outermost. In rev-vdW-DF2 it had the lowest surface energy of 26 endings of 5 low-index faces that aren't polar, each in its smallest cell, at chemical potentials midway between those of the film's equilibria with its two neighbouring solids.", "dft": "Plane-wave PAW DFT in our DFT code. Each adsorbed fragment and each step was calculated alone on a slab about 11 to 14 Å wide. Learned potentials proposed poses and paths, and rev-vdW-DF2 gave the structures and the adsorbates' harmonic vibrations. r²SCAN+rVV10, optB88-vdW and RPBE are single points on those. optB88-vdW is close kin to rev-vdW-DF2, so their agreement shows little. RPBE has no dispersion, and can leave a molecule unbound on those structures, which acts as a false barrier to its landing, so its kinetics means little for bulky precursors.", "network": "The steps were listed by rule: the loss of each ligand, the scissions of small fragments, chosen transfers of H and of ligands, and the ways to volatile products. A step outside that list may be faster. A metal complex or silane that any of our cycles doses is taken only in the pose in which it lands, even where a step makes it on the face. Some have a form that is lower by 0.2 to about 2 eV, so such a step can be far too slow. A larger ligand breaks down only by the one or two routes that a rough search with the learned potential PET-MAD found easiest, and takes H in one order. That choice matters: for one Ru precursor, adding other cycles' carbon fragments cut the growth 7 to 600 times, and the precursor's own deposition thousands of times. The co-reactant by itself runs on all this cycle's steps, which depend on the precursor's ligands, so its own deposit, and whether growth counts as self-limited, can differ greatly between cycles on one face.", "rates": "Harmonic transition-state theory, on the adsorbates' own modes less a saddle's lowest, with those under 50 cm⁻¹ raised to that, and ideal gases with their full entropy. There's no tunnelling, and equivalent paths count once. Diffusion and a molecule's landing in its adsorbed state are assumed to have no barrier. An atom joins or leaves a solid, with no barrier, as a bare adatom. On a flat face a lone one usually lies well above the solid, so the last ligand may leave more easily at a real step or island. A metal atom can also do so with one of the face's O, as at a kink, and in a further run with one halogen. Either can give etching, which may or may not be real. Where DFT's layers of a compound film's own elements, or of Al or Zn, gather into islands, atoms also pass straight between those and the solids, which can speed etching as well as growth, though a step's values are a lone adatom's. Other atoms first have to leave theirs.", "simulation": "Our own mean-field rate equations, with 15 sites a nm² and nothing fitted to measurements, ran from the clean face for up to 100 cycles. Residues can go on building up for thousands, so even a growth that isn't marked as still changing may later fall, or stop. By-products never return, one with a metal, Si or B but no C or H leaves no faster than its vapour pressure in that functional allows (where it isn't also a reactant, and the calculated solids and 100 Pa of O2 can make it up; RPBE's is often many powers of ten above the others', and can give false etching), and the face keeps its structure. In a cycle, residues stay on top and block the face, and a solid that their chemical potentials favour is only noted. The precursor was also run by itself, on the steps that all its cycles on this face share, and once more with its metal's carbides, nitrides, oxides and phosphides free to grow and one atomic layer of the film within reach. Any carbon of its own can also become graphite, with no barrier, in a third such run, and in no other. In those three its own O, and its N except on a nitride, are crowded as its other fragments are. No other solid has a surface of its own, so the model can miss the growth of an oxide that ends a real window. The cycles ended sooner only where they repeated exactly, or were very slow to integrate. Any others are marked as still changing if their deposit varied by over 5% plus 0.005 atoms a nm² in the last 30, unless they swing. A swing's mean can depend on the time steps. The metal and each calculated compound of the film's two elements can grow, with no barrier to nucleation or to mixing, though a bare metal atom reaches a compound only through its pure solid, and one atomic layer of the earlier film can react in each cycle, or in the whole of a reactant's run by itself. Many windows rest on that depth. Bare foreign adatoms that are under 1e-20 a site name no solid, unless the face also holds islands of them, or bare carbon chains.", "crowding": "A fragment's binding weakens as in DFT's layers of it, or of one with the same two or more atoms other than H, and steeply beyond the densest, which a small cell can make too sharp for a large ligand. Any other, and NH3, is raised by the layer's spreading pressure times its van der Waals footprint, and if it's volatile by at most its binding. Any attraction in DFT's layers is left out, unless single atoms gather into islands. A gas with a calculated vapour pressure counts as volatile above 1e-4 Pa, a sharp switch that can itself start or stop the growth. Only this cycle's own layers lend their curves, so another cycle on this face may crowd the same fragment differently. A molecule that may lie on top of the layer takes almost no room, so one that evaporates slowly can pile up past a layer. A metal complex's saddle is raised as its reactants are, and any other by the mean of its two sides. There are no hydrogen bonds between unlike species, so NH3 and H2O are hindered too much. In 5678 of our rev-vdW-DF2 calculations of a fragment or a saddle in a layer of another, made after this rule was chosen, the mean rise was 0.52 eV, and 0.80 eV by this rule, whose mean error was 0.50 eV (77% of the rises' mean size). 40% of those layers were of O, CO, Cl or F, and 75% on pure metals. A full layer can jam, since a step's products need their whole size in it, which can give a false lack of growth. Growth can be very sensitive to those sizes: making one residue 7% smaller cut one cycle's a hundredfold, and giving fragments that differ only in H their own sizes, in place of one, moved some onsets by over 200 K, in several functionals alike. The model also assumes that H crowds only H, that bare metal atoms crowd only each other, that a co-reactant's own O, N, halogen, Si, B, Al or Zn species crowd only each other (but for O beside a halide or oxide precursor), and that all the rest crowd each other. In DFT's layers those groups do crowd each other. The assumption stands in for a real layer's defects and for reactions on top of it, so the groups' amounts can add up to more than a real face holds. One further run has a single group. Where a layer was calculated in two cells, and its lone fragment binds more strongly in the wider one than in the narrower, that gain is left out, as is any smaller repulsion. Once off its Al, the alane's amine is crowded with the precursor's residues, on its own layer's curve, but is raised by at most its binding."}, "checks_against_measurements": ["This model missed our pass mark against published processes (70% of each outcome right, and temperatures within 50 K, better than guessing their median and 75% in order). So did an earlier version, whose cases guided its changes. It ran at its own doses, on flat faces, and is fitted to no case, but wasn't built blind to any. Growth counted, self-limited or not, at any temperature that the paper tried, unless one foreign solid stayed favoured. The figures are rev-vdW-DF2's. Its new cases are too few for a pass. Of 6 processes that grew the metal, it grew it in 3, but all of those are just old cases with one more dose. In 6 that grew an oxide or a nitride, it grew no metal, but nothing else either. For 7 precursors, its temperatures of decomposition were a mean 219 K from the published ones (42% of the absolute temperature; +162 K with its sign), or 120 K (23%; +40 K) if their carbon can become graphite, against 85 K for guessing their median. Many of the published ones are only upper bounds, and one is disputed. On the old cases, which are no test of the changes, it grew the metal in 19 of the 24 that did (RPBE in 4, and rev-vdW-DF2 in 2 if every adsorbate crowds every other), and wrongly in 3 of the 11 that didn't. It was off by 78 K (16%; +58 K) in 18 lowest reported temperatures of growth, against 47 K for guessing, and by 267 K (50%; +255 K) in 8 of decomposition, or 126 K (24%; +37 K) with graphite, against 86 K. Temperatures outside 50 to 650 °C count as those ends, and without graphite 9 of the 15 precursors didn't decompose below 650 °C. Most of the processes that grew the metal burn the ligands of Ru, Rh or Ir, and none confirms the model's growth from a chloride, or of a silicide or an aluminide.", "The model also missed our pass mark on published processes for Co, Cu, Ni, Pt, W and four nitrides, with no silicide or aluminide among them. They were listed beforehand, but the model was then changed after runs on closely related cycles, and a few weren't calculated. In rev-vdW-DF2 it grew the metal in 13 of 15 that did (7 if every adsorbate crowds every other, and 4 in RPBE), though two of those were only a Cu precursor's own decomposition. The count stayed at 13 until more of nitrogen's steps were added, which made it 14, but that came after these results had been seen, so the gain is no test. It grew the metal in just 2 of 12 more that had been set aside as poorer tests. It grew a conducting nitride in 2 of 10 that did, and only from 450 °C. Of 28 that gave an oxide, another nitride or nothing, it wrongly grew the conductor in 11 (4 with that crowding), and nothing in 14. With O₂ or O₃ as the only co-reactant, all 12 processes of Co, Cu, Ni and W really gave oxides, but it gave the metal in 7. It was off by a mean 122 K (23% of the absolute temperature; +89 K with its sign) in 11 lowest reported temperatures of growth, most of all on the nitrides, against 79 K for guessing their median. In 11 temperatures of decomposition, many only bounds and none on Cu or Ni, it was off by 264 K (51%; +264 K), or 135 K (26%; +84 K) with graphite, against 66 K. Those figures count as 650 °C the 2 that didn't grow below that, and the 7 that didn't decompose (1 with graphite).", "Against the tabulated enthalpies of 26 whole reactions of 12 precursors (halides, carbonyls and RuO₄), for each molecule of precursor, the mean absolute error was 1.57 eV (47% of the mean size) in rev-vdW-DF2, 1.59 (47%) in r²SCAN+rVV10, 1.94 (57%) in optB88-vdW and 1.76 (52%) in RPBE. Every one was too far uphill in every method, so the methods' spread doesn't show this error. VASP repeated three of them in all but RPBE, and was a further 0.05 to 0.36 eV uphill (2% to 13% of the error). In rev-vdW-DF2, 93 differences between them of over 0.3 eV (5.1 on average) were 15% off, and 95% had the right sign. So rev-vdW-DF2 missed our pass mark (0.5 eV and 15%). For 3 that burn two precursors' ligands, the mean absolute error was 5.53 eV (8.9% of the mean size) in rev-vdW-DF2, 4.46 (7.1%) in r²SCAN+rVV10, 5.67 (9.1%) in optB88-vdW and 4.88 (7.8%) in RPBE. So rev-vdW-DF2 missed our pass mark (the same).", "Against 15 barriers of small molecules on Ru, Rh, Ir and NiAl, derived from measurements (three are those of functionals that match molecular beams, one of them RPBE), the mean absolute error was 0.41 eV (46% of the mean size) in rev-vdW-DF2, 0.50 (55%) in r²SCAN+rVV10, 0.35 (39%) in optB88-vdW and 0.16 (18%) in RPBE. On average rev-vdW-DF2 put the 7 from the gas 0.56 eV (77%) too low, the 5 splittings on the surface 0.29 eV (31%) too low and the 3 recombinations 0.28 eV (22%) too high. In rev-vdW-DF2, 29 differences between them of over 0.2 eV (0.87 on average) were 58% off, and 86% had the right sign. So rev-vdW-DF2 missed our pass mark (0.2 eV and 25%, with differences under 50% off and 85% right in sign). RPBE met it. Trends between faces are barely tested. No measured case had a halogen, a precursor or a large ligand, or was on Mo or a silicide.", "Against 9 binding energies of H, O and small molecules on Ru, Rh and Ir, derived from measurements, the mean absolute error was 0.33 eV (29% of the mean size) in rev-vdW-DF2, 0.49 (43%) in r²SCAN+rVV10, 0.33 (29%) in optB88-vdW and 0.29 (25%) in RPBE. In rev-vdW-DF2, all of them were too strong. RPBE's error is mostly that of NH₃ and two alkanes, which it binds too weakly or not at all. In rev-vdW-DF2, 7 differences between them of over 0.2 eV (0.61 on average) were 25% off, and 100% had the right sign. So rev-vdW-DF2 missed our pass mark (0.2 eV and 25%, with differences under 50% off and 85% right in sign). Trends between faces are barely tested. No measured case had a halogen, a precursor or a large ligand, or was on Mo or a compound."], "this_network": {"fragments": 65, "steps": {"with a saddle": 100, "with no saddle on their lowest proposed path": 2, "with an estimated top": 2, "dropped, since a fragment of theirs falls apart by itself": 1}, "layers": 16}, "how_steps_are_given": "Each functional's list is the reaction energy and the barrier (electronic, in eV), and log10 of the rate constant per second at 200, 300 and 400 °C. All are for the bare face, and count from reactants that lie apart, so crowding changes them. A rate is the constant times each reactant's coverage, and a landing's is for one site at its dose's pressure. The bonds and the prefactor are rev-vdW-DF2's, and the prefactor goes with the electronic barrier at 300 °C. The lists of fastest steps rank only scissions, chosen transfers and desorption, and not additions or most other reverse steps, which may be faster.", "cycle": {"simulation": "rev-vdW-DF2's at 200 °C", "outcome": "the cycles deposit an excess of the co-reactant's metal, off the film's composition; the co-reactant by itself, from the clean face, goes on depositing its own metal", "its last cycle's balance for each Zr atom, to two figures, without traces but with side reactions, which an endless supply of gas can make huge": "3.7e+07 AlH3(N(CH3)3)(g) + ZrCl4(g) → 0.99 ZrAl3(s) + 3.7e+07 Al(s) + 0.41 AlHCl2(g) + 3.2 AlH2Cl(g) + 1.3 AlH3(g) + 3.7e+07 N(CH3)3(g) + 5.5e+07 H2(g)", "route": "One closed route along that cycle's net flows, for one unit of ZrAl3. Others run beside it, so its net reaction needn't be the balance.", "net": {"reaction": "7 AlH3(N(CH3)3)(g) + ZrCl4(g) → ZrAl3(s) + 4 AlH2Cl(g) + 7 N(CH3)3(g) + 13/2 H2(g)", "electronic energy, and free energy at 200, 300 and 400 °C with each gas at 1 bar, in eV": {"rev-vdW-DF2": [2.93, -3.55, -4.78, -6.01], "r²SCAN+rVV10": [3.52, -2.97, -4.19, -5.42], "optB88-vdW": [3.82, -2.66, -3.88, -5.11], "RPBE": [1.32, -5.16, -6.39, -7.62]}, "agreement": "The functionals agree on the sign at 300 °C, where they differ by up to 2.51 eV, or 52% of its mean size."}, "doses": [{"dose": "ZrCl4", "sum": "ZrCl4(g) + 13/3 Al* → ZrAl3(s) + 4/3 AlCl3*", "steps": [{"step": "ZrCl4(g) → ZrCl4*", "rev-vdW-DF2": [-2.44, 0.0, 3.7, 3.7, 3.6], "r²SCAN+rVV10": [-2.6, 0.0, 3.7, 3.7, 3.6], "optB88-vdW": [-2.44, 0.0, 3.7, 3.7, 3.6], "RPBE": [-1.11, 0.0, 3.7, 3.7, 3.6]}, {"step": "ZrCl4* → ZrCl3* + Cl*", "rev-vdW-DF2": [0.47, 0.97, 3.2, 5.0, 6.2], "r²SCAN+rVV10": [0.55, 1.13, 1.5, 3.6, 5.1], "optB88-vdW": [0.49, 0.95, 3.4, 5.1, 6.4], "RPBE": [0.35, 0.81, 4.9, 6.4, 7.5], "bonds_at_the_saddle": "Zr–Cl 5.70 Å", "log10_prefactor": 13.5}, {"step": "ZrCl3* → ZrCl2* + Cl*", "rev-vdW-DF2": [-0.16, 0.39, 8.4, 9.1, 9.6], "r²SCAN+rVV10": [-0.21, 0.43, 8.0, 8.8, 9.3], "optB88-vdW": [-0.16, 0.39, 8.4, 9.2, 9.7], "RPBE": [-0.35, 0.36, 8.7, 9.4, 9.8], "bonds_at_the_saddle": "Zr–Cl 3.37 Å", "log10_prefactor": 12.5}, {"step": "ZrCl2* → ZrCl* + Cl*", "rev-vdW-DF2": [0.1, 0.7, 5.1, 6.4, 7.3], "r²SCAN+rVV10": [0.11, 0.77, 4.4, 5.8, 6.8], "optB88-vdW": [0.1, 0.69, 5.2, 6.5, 7.4], "RPBE": [0.0, 0.65, 5.7, 6.9, 7.7], "bonds_at_the_saddle": "Zr–Cl 3.36 Å", "log10_prefactor": 12.6}, {"step": "ZrCl* → Zr* + Cl*", "rev-vdW-DF2": [0.76, 1.24, -0.8, 1.5, 3.1], "r²SCAN+rVV10": [0.78, 1.34, -1.9, 0.6, 2.3], "optB88-vdW": [0.79, 1.25, -0.9, 1.4, 3.0], "RPBE": [0.86, 1.34, -1.9, 0.6, 2.4], "bonds_at_the_saddle": "Zr–Cl 3.53 Å", "log10_prefactor": 12.4}, {"step": "Al* + Cl* → AlCl*", "times": "4/3", "rev-vdW-DF2": [0.34, 0.62, 6.2, 7.3, 8.1], "r²SCAN+rVV10": [0.29, 0.7, 5.2, 6.5, 7.5], "optB88-vdW": [0.33, 0.59, 6.4, 7.5, 8.3], "RPBE": [0.24, 0.61, 6.2, 7.4, 8.2], "bonds_at_the_saddle": "Al–Cl 2.81 Å", "log10_prefactor": 12.7}, {"step": "AlCl* + Cl* → AlCl2*", "times": "4/3", "rev-vdW-DF2": [-0.1, 0.17, 10.8, 11.2, 11.4], "r²SCAN+rVV10": [-0.02, 0.27, 9.8, 10.3, 10.6], "optB88-vdW": [-0.12, 0.15, 11.0, 11.3, 11.5], "RPBE": [-0.02, 0.21, 10.3, 10.8, 11.0], "bonds_at_the_saddle": "Al–Cl 3.08 Å", "log10_prefactor": 12.6}, {"step": "AlCl2* + Cl* → AlCl3*", "times": "4/3", "rev-vdW-DF2": [0.02, 0.16, 10.7, 11.0, 11.2], "r²SCAN+rVV10": [-0.03, 0.16, 10.6, 10.9, 11.1], "optB88-vdW": [-0.02, 0.15, 10.8, 11.1, 11.3], "RPBE": [0.08, 0.23, 9.9, 10.3, 10.6], "bonds_at_the_saddle": "Al–Cl 2.97 Å", "log10_prefactor": 12.4}, {"step": "Zr* → Zr(s)", "reaction_energy_eV": {"rev-vdW-DF2": -0.55, "r²SCAN+rVV10": -0.43, "optB88-vdW": -0.56, "RPBE": -0.34}}, {"step": "1/3 Zr(s) + Al* → 1/3 ZrAl3(s)", "times": "3", "reaction_energy_eV": {"rev-vdW-DF2": -0.68, "r²SCAN+rVV10": -0.76, "optB88-vdW": -0.66, "RPBE": -0.64}}]}, {"dose": "AlH3(N(CH3)3)", "sum": "7 AlH3(N(CH3)3)(g) + 4/3 AlCl3* → 4 AlH2Cl(g) + 13/3 Al* + 7 N(CH3)3(g) + 13/2 H2(g)", "steps": [{"step": "AlH3(N(CH3)3)(g) → AlH3(N(CH3)3)*", "times": "7", "rev-vdW-DF2": [-1.72, 0.0, 4.9, 4.9, 4.9], "r²SCAN+rVV10": [-1.93, 0.0, 4.9, 4.9, 4.9], "optB88-vdW": [-1.66, 0.0, 4.9, 4.9, 4.9], "RPBE": [-0.9, 0.0, 4.9, 4.9, 4.9]}, {"step": "AlH3(N(CH3)3)* → AlH2(N(CH3)3)* + H*", "times": "3", "note": "Its top isn't a converged saddle, but is held where a learned potential's was.", "rev-vdW-DF2": [-0.1, 0.07, 12.0, 12.1, 12.2], "r²SCAN+rVV10": [-0.12, 0.08, 11.9, 12.0, 12.1], "optB88-vdW": [-0.06, 0.08, 11.9, 12.0, 12.1], "RPBE": [-0.13, 0.06, 12.1, 12.2, 12.3], "log10_prefactor": 12.7}, {"step": "AlH3(N(CH3)3)* → AlH3* + N(CH3)3*", "times": "4", "rev-vdW-DF2": [-0.21, 0.71, 6.0, 7.2, 8.1], "r²SCAN+rVV10": [-0.21, 0.83, 4.6, 6.1, 7.1], "optB88-vdW": [-0.23, 0.71, 6.0, 7.2, 8.1], "RPBE": [-0.22, 0.58, 7.3, 8.3, 9.0], "bonds_at_the_saddle": "Al–N 3.17 Å", "log10_prefactor": 13.4}, {"step": "AlH2(N(CH3)3)* → AlH(N(CH3)3)* + H*", "times": "3", "rev-vdW-DF2": [0.16, 0.36, 10.0, 10.7, 11.1], "r²SCAN+rVV10": [0.2, 0.43, 9.2, 10.0, 10.5], "optB88-vdW": [0.18, 0.37, 9.9, 10.5, 11.0], "RPBE": [0.14, 0.36, 10.0, 10.7, 11.1], "bonds_at_the_saddle": "Al–H 3.24 Å", "log10_prefactor": 13.8}, {"step": "AlH(N(CH3)3)* → Al(N(CH3)3)* + H*", "times": "3", "rev-vdW-DF2": [0.05, 0.37, 9.1, 9.8, 10.3], "r²SCAN+rVV10": [-0.02, 0.41, 8.6, 9.4, 9.9], "optB88-vdW": [0.08, 0.36, 9.2, 9.9, 10.4], "RPBE": [-0.07, 0.34, 9.4, 10.1, 10.5], "bonds_at_the_saddle": "Al–H 2.85 Å", "log10_prefactor": 13.0}, {"step": "Al(N(CH3)3)* → Al* + N(CH3)3*", "times": "3", "rev-vdW-DF2": [-0.34, 0.4, 9.4, 10.1, 10.6], "r²SCAN+rVV10": [-0.28, 0.57, 7.6, 8.6, 9.3], "optB88-vdW": [-0.35, 0.36, 9.8, 10.4, 10.8], "RPBE": [-0.18, 0.33, 10.2, 10.7, 11.1], "bonds_at_the_saddle": "Al–N 3.15 Å", "log10_prefactor": 13.6}, {"step": "N(CH3)3* → N(CH3)3(g)", "times": "7", "rev-vdW-DF2": [1.15, 1.15, 5.4, 7.3, 8.6], "r²SCAN+rVV10": [1.26, 1.26, 4.3, 6.4, 7.8], "optB88-vdW": [1.2, 1.2, 4.9, 6.9, 8.2], "RPBE": [0.39, 0.39, 13.0, 13.1, 13.1], "log10_prefactor": 17.4}, {"step": "AlCl3* → AlCl2* + Cl*", "times": "4/3", "rev-vdW-DF2": [-0.02, 0.14, 11.3, 11.6, 11.8], "r²SCAN+rVV10": [0.03, 0.19, 10.8, 11.2, 11.4], "optB88-vdW": [0.02, 0.16, 11.1, 11.4, 11.6], "RPBE": [-0.08, 0.15, 11.2, 11.5, 11.7], "bonds_at_the_saddle": "Al–Cl 2.97 Å", "log10_prefactor": 12.8}, {"step": "AlCl2* → AlCl* + Cl*", "times": "4/3", "rev-vdW-DF2": [0.1, 0.26, 9.9, 10.4, 10.7], "r²SCAN+rVV10": [0.02, 0.29, 9.6, 10.2, 10.6], "optB88-vdW": [0.12, 0.26, 9.9, 10.4, 10.7], "RPBE": [0.02, 0.23, 10.2, 10.7, 11.0], "bonds_at_the_saddle": "Al–Cl 3.08 Å", "log10_prefactor": 12.7}, {"step": "AlCl* → Al* + Cl*", "times": "4/3", "rev-vdW-DF2": [-0.34, 0.27, 9.5, 10.0, 10.3], "r²SCAN+rVV10": [-0.29, 0.42, 7.9, 8.7, 9.2], "optB88-vdW": [-0.33, 0.27, 9.5, 10.0, 10.3], "RPBE": [-0.24, 0.37, 8.5, 9.1, 9.6], "bonds_at_the_saddle": "Al–Cl 2.81 Å", "log10_prefactor": 12.4}, {"step": "AlH3* + Cl* → AlH3Cl*", "times": "4", "rev-vdW-DF2": [0.34, 0.49, 7.6, 8.4, 9.0], "r²SCAN+rVV10": [0.34, 0.54, 6.9, 7.9, 8.5], "optB88-vdW": [0.35, 0.5, 7.4, 8.3, 8.9], "RPBE": [0.37, 0.52, 7.1, 8.0, 8.7], "bonds_at_the_saddle": "Al–Cl 3.19 Å", "log10_prefactor": 12.7}, {"step": "2 H* → H2*", "times": "5/2", "note": "Its top is the highest of several saddles.", "rev-vdW-DF2": [0.5, 1.0, 2.9, 4.7, 6.0], "r²SCAN+rVV10": [0.6, 1.1, 1.8, 3.8, 5.2], "optB88-vdW": [0.48, 1.07, 2.1, 4.1, 5.5], "RPBE": [0.38, 1.03, 2.6, 4.5, 5.8], "bonds_at_the_saddle": "H–H 1.08 Å", "log10_prefactor": 13.5}, {"step": "H2* → H2(g)", "times": "13/2", "rev-vdW-DF2": [0.06, 0.06, 11.4, 11.4, 11.3], "r²SCAN+rVV10": [0.05, 0.05, 11.5, 11.4, 11.4], "optB88-vdW": [0.07, 0.07, 11.3, 11.3, 11.2], "RPBE": [-0.01, 0.0, 12.1, 11.9, 11.8], "log10_prefactor": 11.9}, {"step": "ZrHCl3* + H* → ZrCl3* + H2*", "times": "4", "note": "Its lowest proposed path had no saddle. Any further barrier is the height of a pose on that path over the lowest one.", "rev-vdW-DF2": [1.03, 1.05, 5.7, 7.9, 9.4], "r²SCAN+rVV10": [1.2, 1.22, 3.9, 6.4, 8.2], "optB88-vdW": [1.04, 1.05, 5.7, 7.8, 9.4], "RPBE": [0.86, 0.86, 7.6, 9.4, 10.7], "log10_prefactor": 17.1}, {"step": "AlH3Cl* + ZrCl3* → ZrHCl3* + AlH2Cl*", "times": "4", "rev-vdW-DF2": [-0.83, 0.12, 12.2, 12.4, 12.6], "r²SCAN+rVV10": [-0.95, 0.06, 12.9, 13.0, 13.0], "optB88-vdW": [-0.86, 0.12, 12.3, 12.5, 12.6], "RPBE": [-0.88, 0.07, 12.8, 12.9, 13.0], "bonds_at_the_saddle": "Al–H 2.06 Å, H–Zr 3.01 Å", "log10_prefactor": 13.5}, {"step": "AlH2Cl* → AlH2Cl(g)", "times": "4", "rev-vdW-DF2": [2.14, 2.14, -5.1, -1.3, 1.4], "r²SCAN+rVV10": [2.4, 2.4, -7.8, -3.5, -0.6], "optB88-vdW": [2.09, 2.09, -4.5, -0.8, 1.8], "RPBE": [1.69, 1.69, -0.3, 2.7, 4.7], "log10_prefactor": 17.6}]}]}, "competing_reactions": {"fastest_steps_of_each_reactant_and_ligand": {"ZrCl4*": [{"step": "ZrCl4* + AlH2* → ZrCl3* + AlH2Cl*", "rev-vdW-DF2": [0.33, 0.49, 7.5, 8.4, 9.0], "r²SCAN+rVV10": [0.34, 0.51, 7.3, 8.2, 8.9], "optB88-vdW": [0.32, 0.48, 7.6, 8.5, 9.1], "RPBE": [0.15, 0.48, 7.6, 8.5, 9.1], "bonds_at_the_saddle": "Zr–Cl 3.26 Å, Cl–Al 2.29 Å", "log10_prefactor": 12.7}, {"step": "ZrCl4* → ZrCl3* + Cl*", "values": "as above"}, {"step": "ZrCl4* + Al* → ZrCl3* + AlCl*", "note": "Its top is the highest of several saddles.", "rev-vdW-DF2": [0.82, 1.06, 1.4, 3.3, 4.7], "r²SCAN+rVV10": [0.84, 1.14, 0.4, 2.6, 4.1], "optB88-vdW": [0.82, 1.05, 1.5, 3.4, 4.8], "RPBE": [0.59, 0.99, 2.1, 3.9, 5.2], "bonds_at_the_saddle": "Zr–Cl 3.28 Å, Cl–Al 2.17 Å", "log10_prefactor": 12.6}, {"step": "ZrCl4* → ZrCl4(g)", "rev-vdW-DF2": [2.44, 2.44, -7.7, -3.3, -0.3], "r²SCAN+rVV10": [2.6, 2.6, -9.4, -4.8, -1.6], "optB88-vdW": [2.44, 2.44, -7.7, -3.3, -0.3], "RPBE": [1.11, 1.11, 6.5, 8.4, 9.7], "log10_prefactor": 18.1}], "AlH3(N(CH3)3)*": [{"step": "AlH3(N(CH3)3)* → AlH2(N(CH3)3)* + H*", "values": "as above"}, {"step": "AlH3(N(CH3)3)* → AlH3* + N(CH3)3*", "values": "as above"}, {"step": "AlH3(N(CH3)3)* → AlH3(N(CH3)3)(g)", "rev-vdW-DF2": [1.72, 1.72, -0.4, 2.8, 4.9], "r²SCAN+rVV10": [1.93, 1.93, -2.5, 1.0, 3.4], "optB88-vdW": [1.66, 1.66, 0.4, 3.4, 5.4], "RPBE": [0.9, 0.9, 8.4, 10.0, 11.0], "log10_prefactor": 17.9}], "N(CH3)3*": [{"step": "N(CH3)3* → N(CH3)3(g)", "values": "as above"}, {"step": "N(CH3)3* → CH3N(CH2)CH3* + H*", "rev-vdW-DF2": [-0.19, 1.46, -1.1, 1.3, 3.0], "r²SCAN+rVV10": [-0.2, 1.53, -1.9, 0.6, 2.4], "optB88-vdW": [-0.21, 1.51, -1.6, 0.9, 2.7], "RPBE": [-0.05, 1.56, -2.2, 0.4, 2.3], "bonds_at_the_saddle": "C–H 1.52 Å", "log10_prefactor": 14.1}]}, "the_precursor_alone": {"about": "One dose and purge of the precursor on the clean face at 400 °C, in rev-vdW-DF2's simulation.", "gases_given_off_less_taken_up_per_nm2": {"AlCl3(g)": 1.3, "ZrCl4(g)": -1.3, "AlCl(g)": 0.34}, "left_on_each_nm2": {"Cl*": 0.81}, "one_of_its_routes": "17/9 ZrAl3(s) + ZrCl4(g) → 13/9 Zr2Al3(s) + 4/3 AlCl3(g)", "steps": [{"step": "ZrCl4(g) → ZrCl4*", "values": "as above"}, {"step": "ZrCl4* → ZrCl3* + Cl*", "values": "as above"}, {"step": "ZrCl3* → ZrCl2* + Cl*", "values": "as above"}, {"step": "ZrCl2* → ZrCl* + Cl*", "values": "as above"}, {"step": "ZrCl* → Zr* + Cl*", "values": "as above"}, {"step": "Zr* → Zr(s)", "values": "as above"}, {"step": "2/3 ZrAl3(s) → 1/3 Zr2Al3(s) + Al*", "times": "17/6", "reaction_energy_eV": {"rev-vdW-DF2": 0.47, "r²SCAN+rVV10": 0.51, "optB88-vdW": 0.44, "RPBE": 0.42}}, {"step": "2/3 Zr(s) + Al* → 1/3 Zr2Al3(s)", "times": "3/2", "reaction_energy_eV": {"rev-vdW-DF2": -0.89, "r²SCAN+rVV10": -1.02, "optB88-vdW": -0.87, "RPBE": -0.86}}, {"step": "Al* + Cl* → AlCl*", "times": "4/3", "values": "as above"}, {"step": "AlCl* + Cl* → AlCl2*", "times": "4/3", "values": "as above"}, {"step": "AlCl2* + Cl* → AlCl3*", "times": "4/3", "values": "as above"}, {"step": "AlCl3* → AlCl3(g)", "times": "4/3", "rev-vdW-DF2": [2.21, 2.21, -6.4, -2.5, 0.3], "r²SCAN+rVV10": [2.31, 2.31, -7.4, -3.3, -0.4], "optB88-vdW": [2.2, 2.2, -6.2, -2.3, 0.4], "RPBE": [1.38, 1.38, 2.5, 4.9, 6.5], "log10_prefactor": 17.0}]}, "by_thermodynamics": {"about": "Each reactant's most favourable overall reaction by itself or with the film, whatever its rate, among the calculated solids and this network's gases, by rev-vdW-DF2's free energy at 300 °C.", "ZrCl4": "none", "AlH3(N(CH3)3)": {"reaction": "12/13 ZrAl3(s) + AlH3(N(CH3)3)(g) → 9/13 Al4C3(s) + AlN(s) + 12/13 ZrC(s) + 6 H2(g)", "electronic energy, and free energy at 200, 300 and 400 °C with each gas at 1 bar, in eV": {"rev-vdW-DF2": [-2.7, -6.27, -6.79, -7.33], "r²SCAN+rVV10": [-2.85, -6.42, -6.94, -7.49], "optB88-vdW": [-3.21, -6.78, -7.3, -7.84], "RPBE": [-1.3, -4.87, -5.4, -5.94]}, "agreement": "The functionals agree on the sign at 300 °C, where they differ by up to 1.90 eV, or 29% of its mean size."}}, "decomposition_in_the_gas": {"method": "Single points in Gaussian bases in our DFT code, on PBE0-D3(BJ) structures, for the single steps that a search with the learned potential OrbMol-v2 found likeliest. Saddles have transition-state theory's rates, and bonds that break without one a ceiling, from rejoining at every collision. The rates are for 10 Pa of the vapour in 100 Pa of N2, and are forward ones alone, so less is lost where the products rejoin. Surfaces, chains and routes of several steps aren't counted, and can be far faster. Against 5 measured rates of silanes' and aluminium alkyls' eliminations at high pressure, the rates were off by a mean factor of 18.1 in ωB97M-V, 19.8 in PBE0-D3(BJ) and 86.0 in r²SCAN-D4. As free-energy barriers, in ωB97M-V, 8 differences between them of over 0.2 eV (0.68 on average) were 29% off, and 100% had the right sign. So ωB97M-V missed our pass mark (tenfold, with differences under 50% off and 85% right in sign). No transition metal's rate was checked, nor the slowing at low pressure. These rates aren't in the simulation.", "ZrCl4": {"fastest_at_400_°C": "ZrCl4 → ZrCl3 + Cl", "log10 of a ceiling on the calculated channels' forward rate per second at 200, 300 and 400 °C": {"ωB97M-V": [-35.0, -26.0, -19.9], "PBE0-D3(BJ)": [-35.0, -26.1, -19.9], "r²SCAN-D4": [-35.9, -26.8, -20.5], "ωB97M(2)": [-35.0, -26.0, -19.9], "CCSD(T)": [-34.6, -25.7, -19.7]}}, "AlH3(N(CH3)3)": {"fastest_at_400_°C": "AlH3(N(CH3)3) → AlH3 + N(CH3)3", "log10 of a ceiling on the calculated channels' forward rate per second at 200, 300 and 400 °C": {"ωB97M-V": [2.3, 4.2, 5.3], "PBE0-D3(BJ)": [2.3, 4.2, 5.3], "r²SCAN-D4": [2.0, 4.1, 5.2], "ωB97M(2)": [2.2, 4.2, 5.3], "CCSD(T)": [2.1, 4.1, 5.3]}}}}, "simulated_growth": {"about": "Simulated every 25 °C. Growth is the metal's atoms a nm² in the last cycle, and counts from 0.15. It's unlimited, as in chemical vapour deposition, if it's over 30 or if a dose of the precursor by itself still deposits over a quarter as much after 200 to 1,900 s of it, on the shared steps, which lack any traps or routes that this cycle's add. That deposit may then still be changing, by tenfold or more. What one reactant deposits otherwise is named at about that share, and etching is a net loss of the metal. Such rates assume an endless supply of gas. Self-limited growth needn't be saturated, since the cycle may clear the residues that stop a reactant by itself. A window is where growth is self-limited, the metal's share of the deposit is within 9 at.% of the film's, the precursor doesn't go on depositing with its residues, and no foreign solid is named. One is named only if it's favoured at the end of every dose (in unlimited growth, of the precursor's), among the elements and the incomplete set of compounds, nearly all binary, that were calculated. The face also has to hold over one atom a nm² of each of its foreign elements, even if only in whole ligands, so a solid may be favoured within a window too. Of several, the one that gains most for each of its atoms is named, though another may be more stable. All four functionals put every checked deposition from a halide, a carbonyl or RuO4 too far uphill, by about half of its enthalpy's mean size, so a lack of growth, or etching, may be false even where they agree.", "doubt": "No calculated solid limits how fast AlH2Cl, AlH3 and AlHCl2 can leave, so that volatility is assumed. In rev-vdW-DF2 at 325 to 400 °C a dose converts or removes nearly all of the main solid in the one layer within reach, so with a deeper reach it might go on.", "rev-vdW-DF2": {"outcomes": {"50 to 175 °C": "the cycles deposit an excess of the co-reactant's metal; the co-reactant by itself, from the clean face, goes on depositing its own metal", "200 to 300 °C": "the cycles deposit an excess of the co-reactant's metal, off the film's composition; the co-reactant by itself, from the clean face, goes on depositing its own metal", "325 to 650 °C": "the cycles deposit an excess of the co-reactant's metal, off the film's composition; a dose converts or removes nearly all of the main solid within reach, so the amounts may depend on that assumed depth; the co-reactant by itself, from the clean face, goes on depositing its own metal"}, "°C": [100, 150, 200, 250, 300, 350, 400], "Zr in a cycle": [0, 0.0087, 0.16, 0.51, 2.4, 5.5, 6.7], "Al in a cycle": [14000, 320000, 5800000, 12000000, 12000000, 11000000, 11000000], "Zr from the precursor alone": [0, 0, 0, 0, 0, 0, 0], "atoms from AlH3(N(CH3)3) alone, in one dose after a long exposure of the clean face": [12000, 170000, 1200000, 5200000, 11000000, 11000000, 11000000]}, "r²SCAN+rVV10": {"outcomes": {"50 to 250 °C": "the cycles deposit an excess of the co-reactant's metal; the co-reactant by itself, from the clean face, goes on depositing its own metal", "275 to 325 °C": "the cycles deposit an excess of the co-reactant's metal, off the film's composition; the co-reactant by itself, from the clean face, goes on depositing its own metal", "350 to 650 °C": "the cycles deposit an excess of the co-reactant's metal, off the film's composition; a dose converts or removes nearly all of the main solid within reach, so the amounts may depend on that assumed depth; the co-reactant by itself, from the clean face, goes on depositing its own metal"}, "°C": [100, 150, 200, 250, 300, 350, 400], "Zr in a cycle": [0, 0, 0.0093, 0.13, 0.71, 3.3, 6.3], "Al in a cycle": [460, 13000, 140000, 2100000, 12000000, 11000000, 11000000], "Zr from the precursor alone": [0, 0, 0, 0, 0, 0, 0], "atoms from AlH3(N(CH3)3) alone, in one dose after a long exposure of the clean face": [490, 13000, 150000, 1000000, 4200000, 10000000, 11000000], "still_changing_in_the_last_cycle": "200 °C"}, "optB88-vdW": {"outcomes": {"50 to 175 °C": "the cycles deposit an excess of the co-reactant's metal; the co-reactant by itself, from the clean face, goes on depositing its own metal", "200 to 275 °C": "the cycles deposit an excess of the co-reactant's metal, off the film's composition; the co-reactant by itself, from the clean face, goes on depositing its own metal", "300 to 625 °C": "the cycles deposit an excess of the co-reactant's metal, off the film's composition; a dose converts or removes nearly all of the main solid within reach, so the amounts may depend on that assumed depth; the co-reactant by itself, from the clean face, goes on depositing its own metal", "650 °C": "the cycles deposit an excess of the co-reactant's metal; a dose converts or removes nearly all of the main solid within reach, so the amounts may depend on that assumed depth; the co-reactant by itself, from the clean face, goes on depositing its own metal"}, "°C": [100, 150, 200, 250, 300, 350, 400], "Zr in a cycle": [0, 0.0097, 0.23, 0.93, 4.9, 5.5, 6.3], "Al in a cycle": [3600, 240000, 5400000, 12000000, 12000000, 7700000, 11000000], "Zr from the precursor alone": [0, 0, 0, -0.0052, 0, 0, 0], "atoms from AlH3(N(CH3)3) alone, in one dose after a long exposure of the clean face": [570, 10000, 100000, 640000, 3000000, 7700000, 11000000]}, "RPBE": {"outcomes": {"50 to 175 °C": "the cycles deposit an excess of the co-reactant's metal; the co-reactant by itself, from the clean face, goes on depositing its own metal", "200 to 275 °C": "the cycles deposit an excess of the co-reactant's metal, off the film's composition; the co-reactant by itself, from the clean face, goes on depositing its own metal", "300 to 550 °C": "the cycles deposit an excess of the co-reactant's metal, off the film's composition; a dose converts or removes nearly all of the main solid within reach, so the amounts may depend on that assumed depth; the co-reactant by itself, from the clean face, goes on depositing its own metal", "575 to 650 °C": "the cycles deposit an excess of the co-reactant's metal; a dose converts or removes nearly all of the main solid within reach, so the amounts may depend on that assumed depth; the co-reactant by itself, from the clean face, goes on depositing its own metal"}, "°C": [100, 150, 200, 250, 300, 350, 400], "Zr in a cycle": [0, 0.018, 0.28, 1.5, 5.1, 6.1, 5.5], "Al in a cycle": [9000, 6700, 50000, 300000, 1200000, 3200000, 5900000], "Zr from the precursor alone": [0, 0, 0, 0, 0, -0.0077, "etches all within reach"], "atoms from AlH3(N(CH3)3) alone, in one dose after a long exposure of the clean face": [300, 5400, 50000, 300000, 1200000, 3200000, 5900000], "still_changing_in_the_last_cycle": "75 and 125 °C"}, "rev-vdW-DF2, if every adsorbate crowds every other": {"50 to 200 °C": "the cycles deposit an excess of the co-reactant's metal; the co-reactant by itself, from the clean face, goes on depositing its own metal", "225 to 325 °C": "the cycles deposit an excess of the co-reactant's metal, off the film's composition; the co-reactant by itself, from the clean face, goes on depositing its own metal", "350 to 650 °C": "the cycles deposit an excess of the co-reactant's metal, off the film's composition; a dose converts or removes nearly all of the main solid within reach, so the amounts may depend on that assumed depth; the co-reactant by itself, from the clean face, goes on depositing its own metal"}, "rev-vdW-DF2, if a metal atom can join or leave the film with one halogen, as at a kink": {"50 to 75 °C": "the cycles deposit an excess of the co-reactant's metal; the co-reactant by itself, from the clean face, goes on depositing its own metal", "100 to 150 °C": "the cycles deposit an excess of the co-reactant's metal, off the film's composition; the co-reactant by itself, from the clean face, goes on depositing its own metal", "175 to 650 °C": "the cycles deposit an excess of the co-reactant's metal, off the film's composition; a dose converts or removes nearly all of the main solid within reach, so the amounts may depend on that assumed depth; the co-reactant by itself, from the clean face, goes on depositing its own metal"}}, "one_simulated_cycle": {"about": "Cycle 34 of rev-vdW-DF2's simulation at 200 °C, on each nm². Only the largest amounts are given.", "doses": [{"dose": "ZrCl4", "gases_given_off_less_taken_up": {"ZrCl4(g)": -0.16}, "left_after_its_purge": {"Al*": 9.9, "ZrCl4*": 2.3, "AlCl3*": 1.0, "AlCl2*": 0.87}, "change_in_solids": {"Al(s)": -0.64, "ZrAl3(s)": 0.16}}, {"dose": "AlH3(N(CH3)3)", "gases_given_off_less_taken_up": {"H2(g)": 8600000, "AlH3(N(CH3)3)(g)": -5800000, "N(CH3)3(g)": 5800000, "AlH2Cl(g)": 0.5, "AlH3(g)": 0.21, "AlHCl2(g)": 0.065, "ZrCl4(g)": 0.0066}, "left_after_its_purge": {"Al*": 9.9, "ZrCl4*": 2.3, "AlCl3*": 0.87, "AlCl2*": 0.81}, "change_in_solids": {"Al(s)": 5800000}}]}, "simulated_window_up_to_400_°C": {"rev-vdW-DF2": "none", "r²SCAN+rVV10": "none", "optB88-vdW": "none", "RPBE": "none", "agreement": "No functional has one.", "rev-vdW-DF2, if every adsorbate crowds every other": "none", "rev-vdW-DF2, if a metal atom can join or leave the film with one halogen, as at a kink": "none"}}